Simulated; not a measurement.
{"material": "monolayer antimonene on Ti(11-20)", "family": "contacts to monolayer semiconductors", "design": {"channel": "antimonene", "contact": "Ti", "face": "(11-20)"}, "system": "monolayer antimonene on Ti(11-20)", "channel": "antimonene", "contact": "Ti", "contact_structure": "hcp", "contact_face": "(11-20)", "method": "One unstrained sheet on a slab of the contact, relaxed in r²SCAN+rVV10 by our DFT code, with 0.1 eV of Gaussian smearing, from a structure that the learned potential PET-MAD had chosen and relaxed. The free sheet's HSE06 band edges, with spin–orbit shifts from r²SCAN in VASP, are placed by the electrostatic potential at the sheet's innermost atoms. The values are the cells' weighted mean.", "check_against_measurements": {"summary": "Against published spectra of 18 monolayers on clean conductors (such as those of Bruix et al.), hole barriers were 0.20 eV off (root mean square, and 0.64 at worst), and the change from one channel to another 0.13 eV off, while three monolayer transistors' electron barriers (Xing et al. and Liu et al.) were 0.16 to 0.63 eV under the calculated ones. The change from one contact to another is much less sure: in those spectra it was 0.23 eV off, no better than predicting no change (0.20), and in devices, mostly of thicker flakes that were calculated as one sheet, it was 0.34 eV off against 0.42, a gain that rests on one laboratory's series, with only 5 of 14 large calculated changes measured at half their size or more. One more measured contact gave no result, as its relaxation didn't settle. A later comparison, with one spectrum each of MoSSe, WSSe, PtTe₂, phosphorene, arsenene and PbI₂ (such as that of Sakano et al.), was worse: their hole barriers were 0.38 eV off (0.73 for phosphorene), and a change of channel 0.41 eV, against 0.73 for predicting none. Beyond those, only the dichalcogenides of Mo and W, PtSe₂, InSe and GaSe were compared. The other properties, the metallic compounds and most of the other contacts weren't.", "properties": {"electron barrier": {"bar": "missed, with an error of 0.23 eV in a change of contact in spectra, against 0.20 for predicting no change, though it met the bar in devices and, over all the spectra, for a change of channel", "least_change_taken_as_resolved": "0.45 eV"}, "hole barrier": {"bar": "missed, with an error of 0.23 eV in a change of contact in spectra, against 0.20 for predicting no change, though it met the bar in devices and, over all the spectra, for a change of channel", "least_change_taken_as_resolved": "0.45 eV"}}, "failed": {"a barrier's change between two contacts, against spectra": "an error in a change of 0.23 eV, against a bar of 0.40 and 0.20 for predicting no change, though it beat that against devices"}}, "limits": "This is an ideal, clean and static contact to an undoped sheet, unlike a metal that is evaporated straight onto one. The free sheet's edges are moved rigidly, which leaves out the contact's screening of the gap and the mixing of their states. Barriers read from transistors can be far lower. Only pure Fe, Co and Ni have spin, and no charge density wave is looked for, though a contact's free top layer can relax into one. The sheet can shift one thin slab's work function by up to about 0.3 eV.", "caution": "Some of these results are doubtful; see the notes after them.", "definitions": "The electron barrier is the sheet's conduction edge less the Fermi level, and the hole barrier the Fermi level less its valence edge. The spacing is between the two facing planes of atoms. The work of separation parts the two without letting either relax.", "free_sheet": {"structure": "buckled honeycomb", "lattice_A": [4.071, 4.071], "ionisation_energy_eV": 4.9, "electron_affinity_eV": 3.431}, "values": {"electron_barrier_eV": 1.239, "hole_barrier_eV": 0.23, "work_function_of_slab_underside_eV": 3.297, "vacuum_level_change_on_adding_sheet_eV": 1.02, "rigid_work_of_separation_J_per_m2": 4.123, "spacing_between_outer_planes_A": 1.461}, "cells": [{"contact_thickness": "6 planes", "contact_strains": [0.0323, -0.037], "area_A2": 186.55, "weight": 0.5, "values": {"electron_barrier_eV": 1.302, "hole_barrier_eV": 0.167, "work_function_of_slab_underside_eV": 3.294, "vacuum_level_change_on_adding_sheet_eV": 1.104, "rigid_work_of_separation_J_per_m2": 4.057, "spacing_between_outer_planes_A": 1.473}, "largest_force_eV_per_A": 0.032, "structure_from_learned_potential": {"cell_A": [[-2.035, 10.576, 0.0], [-16.283, -7.051, 0.0], [0.0, 0.0, 25.801]], "symbols": ["Sb", "Sb", "Sb", "Sb", "Sb", "Sb", "Sb", "Sb", "Sb", "Sb", "Sb", "Sb", "Sb", "Sb", "Sb", "Sb", "Sb", "Sb", "Sb", "Sb", "Sb", "Sb", "Sb", "Sb", "Sb", "Sb", "Ti", "Ti", "Ti", "Ti", "Ti", "Ti", "Ti", "Ti", "Ti", "Ti", "Ti", "Ti", "Ti", "Ti", "Ti", "Ti", "Ti", "Ti", "Ti", "Ti", "Ti", "Ti", "Ti", "Ti", "Ti", "Ti", "Ti", "Ti", "Ti", "Ti", "Ti", "Ti", "Ti", "Ti", "Ti", "Ti", "Ti", "Ti", "Ti", "Ti", "Ti", "Ti", "Ti", "Ti", "Ti", "Ti", "Ti", "Ti", "Ti", "Ti", "Ti", "Ti", "Ti", "Ti", "Ti", "Ti", "Ti", "Ti", "Ti", "Ti", "Ti", "Ti", "Ti", "Ti", "Ti", "Ti", "Ti", "Ti", "Ti", "Ti", "Ti", "Ti", "Ti", "Ti", "Ti", "Ti", "Ti", "Ti", "Ti", "Ti", "Ti", "Ti", "Ti", "Ti", "Ti", "Ti", "Ti", "Ti", "Ti", "Ti", "Ti", "Ti", "Ti", "Ti", "Ti", "Ti"], "positions_A": [[-25.827, -0.62, 16.722], [-21.384, -0.897, 18.568], [-27.67, 3.121, 15.84], [-25.102, 4.404, 16.828], [-21.976, -0.504, 15.688], [-18.604, -1.113, 18.802], [-23.556, 2.099, 15.833], [-20.754, 4.406, 15.761], [-25.977, 7.107, 16.513], [-23.268, 6.848, 18.381], [-18.976, 1.397, 15.66], [-17.867, 4.243, 17.644], [-22.64, 7.18, 15.538], [-20.316, 6.62, 17.805], [-15.8, 3.607, 15.744], [-11.429, 2.802, 18.402], [-17.607, 6.475, 15.661], [-14.485, 8.347, 15.675], [-19.275, 9.26, 15.614], [-19.303, 11.883, 17.848], [-10.927, 2.764, 15.62], [-9.12, 4.424, 18.774], [-12.89, 5.4, 15.681], [-12.036, 7.524, 17.5], [-16.202, 11.187, 15.773], [-13.377, 10.549, 17.825], [0.017, 0.377, 14.485], [-3.341, 5.993, 14.253], [-4.922, 1.13, 14.411], [-8.143, 6.906, 14.304], [-8.624, 2.025, 14.342], [-9.958, -2.808, 14.433], [-13.516, 2.966, 14.371], [-14.834, -1.774, 14.341], [-4.93, 9.073, 14.388], [-6.572, 4.41, 14.112], [-7.287, -0.612, 14.145], [-10.439, 5.193, 14.233], [-11.775, 0.31, 14.518], [-13.193, -4.507, 14.242], [-16.506, 1.155, 14.416], [-1.747, 3.345, 14.466], [-15.708, -4.527, 12.792], [-2.628, 8.272, 12.778], [-4.002, 3.394, 12.737], [-5.155, -1.45, 12.796], [-8.591, 4.158, 12.524], [-9.746, -0.526, 12.826], [-13.045, 5.159, 12.757], [-14.247, 0.392, 12.838], [-2.2, 1.093, 12.876], [-5.466, 6.91, 12.74], [-6.639, 2.145, 12.537], [-7.939, -2.696, 12.561], [-11.23, 2.856, 12.771], [-12.423, -1.916, 12.816], [-15.876, 3.78, 12.827], [-17.086, -1.046, 12.715], [-15.01, -2.203, 11.313], [-16.282, -7.05, 11.313], [-3.307, 5.729, 11.313], [-4.58, 0.881, 11.313], [-7.887, 6.61, 11.313], [-9.159, 1.763, 11.313], [-10.431, -3.085, 11.313], [-13.738, 2.644, 11.313], [-1.442, 3.672, 11.313], [-2.714, -1.175, 11.313], [-6.021, 4.554, 11.313], [-7.293, -0.294, 11.313], [-10.601, 5.435, 11.313], [-11.873, 0.588, 11.313], [-13.145, -4.26, 11.313], [-16.452, 1.469, 11.313], [-14.374, 0.22, 9.809], [-15.646, -4.627, 9.809], [-2.671, 8.152, 9.809], [-3.943, 3.305, 9.809], [-5.216, -1.542, 9.809], [-8.523, 4.186, 9.809], [-9.795, -0.661, 9.809], [-13.102, 5.068, 9.809], [-17.088, -0.955, 9.809], [-2.078, 1.248, 9.809], [-5.385, 6.977, 9.809], [-6.657, 2.13, 9.809], [-7.929, -2.717, 9.809], [-11.237, 3.011, 9.809], [-12.509, -1.836, 9.809], [-15.816, 3.892, 9.809], [-13.738, 2.644, 8.349], [-15.01, -2.203, 8.349], [-16.282, -7.05, 8.349], [-3.307, 5.729, 8.349], [-4.58, 0.881, 8.349], [-7.887, 6.61, 8.349], [-9.159, 1.763, 8.349], [-10.431, -3.085, 8.349], [-16.452, 1.469, 8.349], [-1.442, 3.672, 8.349], [-2.714, -1.175, 8.349], [-6.021, 4.554, 8.349], [-7.293, -0.294, 8.349], [-10.601, 5.435, 8.349], [-11.873, 0.588, 8.349], [-13.145, -4.26, 8.349], [-13.102, 5.068, 7.0], [-14.374, 0.22, 7.0], [-15.646, -4.627, 7.0], [-2.671, 8.152, 7.0], [-3.943, 3.305, 7.0], [-5.216, -1.542, 7.0], [-8.523, 4.186, 7.0], [-9.795, -0.661, 7.0], [-15.816, 3.892, 7.0], [-17.088, -0.955, 7.0], [-2.078, 1.248, 7.0], [-5.385, 6.977, 7.0], [-6.657, 2.13, 7.0], [-7.929, -2.717, 7.0], [-11.237, 3.011, 7.0], [-12.509, -1.836, 7.0]]}, "structure_after_dft": {"cell_A": [[-2.035, 10.576, 0.0], [-16.283, -7.051, 0.0], [0.0, 0.0, 25.801]], "symbols": ["Sb", "Sb", "Sb", "Sb", "Sb", "Sb", "Sb", "Sb", "Sb", "Sb", "Sb", "Sb", "Sb", "Sb", "Sb", "Sb", "Sb", "Sb", "Sb", "Sb", "Sb", "Sb", "Sb", "Sb", "Sb", "Sb", "Ti", "Ti", "Ti", "Ti", "Ti", "Ti", "Ti", "Ti", "Ti", "Ti", "Ti", "Ti", "Ti", "Ti", "Ti", "Ti", "Ti", "Ti", "Ti", "Ti", "Ti", "Ti", "Ti", "Ti", "Ti", "Ti", "Ti", "Ti", "Ti", "Ti", "Ti", "Ti", "Ti", "Ti", "Ti", "Ti", "Ti", "Ti", "Ti", "Ti", "Ti", "Ti", "Ti", "Ti", "Ti", "Ti", "Ti", "Ti", "Ti", "Ti", "Ti", "Ti", "Ti", "Ti", "Ti", "Ti", "Ti", "Ti", "Ti", "Ti", "Ti", "Ti", "Ti", "Ti", "Ti", "Ti", "Ti", "Ti", "Ti", "Ti", "Ti", "Ti", "Ti", "Ti", "Ti", "Ti", "Ti", "Ti", "Ti", "Ti", "Ti", "Ti", "Ti", "Ti", "Ti", "Ti", "Ti", "Ti", "Ti", "Ti", "Ti", "Ti", "Ti", "Ti", "Ti", "Ti"], "positions_A": [[-25.644, -0.319, 17.048], [-21.363, -0.943, 18.657], [-27.685, 3.015, 15.89], [-25.04, 5.198, 15.781], [-21.898, -0.45, 15.694], [-18.597, -1.048, 19.191], [-23.653, 2.373, 15.716], [-20.603, 4.366, 15.824], [-26.628, 7.773, 15.713], [-23.029, 6.848, 18.497], [-18.993, 1.419, 15.616], [-17.641, 4.21, 17.638], [-22.412, 7.203, 15.629], [-20.135, 6.896, 17.959], [-15.785, 3.486, 15.655], [-11.088, 2.921, 18.472], [-17.578, 6.406, 15.67], [-14.59, 8.304, 15.682], [-19.265, 9.239, 15.575], [-19.324, 11.721, 17.788], [-11.208, 2.673, 15.647], [-8.594, 4.289, 18.577], [-12.998, 5.32, 15.626], [-12.101, 7.284, 17.429], [-16.25, 11.132, 15.729], [-13.258, 10.646, 17.874], [0.076, 0.371, 14.467], [-3.293, 6.032, 14.234], [-4.501, 1.212, 14.236], [-8.047, 6.934, 14.417], [-9.004, 2.0, 14.166], [-10.074, -2.795, 14.426], [-13.568, 2.907, 14.242], [-14.893, -1.83, 14.28], [-4.991, 9.079, 14.383], [-6.186, 4.322, 14.083], [-7.451, -0.578, 14.102], [-10.583, 5.127, 14.252], [-11.793, 0.193, 14.582], [-13.244, -4.581, 14.272], [-16.529, 1.094, 14.334], [-1.668, 3.283, 14.527], [-15.682, -4.535, 12.765], [-2.639, 8.273, 12.751], [-3.898, 3.381, 12.684], [-5.226, -1.478, 12.727], [-8.54, 4.266, 12.655], [-9.846, -0.599, 12.727], [-13.067, 5.187, 12.733], [-14.3, 0.32, 12.76], [-2.089, 1.123, 12.805], [-5.458, 6.912, 12.727], [-6.641, 2.058, 12.686], [-7.919, -2.753, 12.626], [-11.238, 2.931, 12.69], [-12.463, -1.959, 12.794], [-15.895, 3.779, 12.771], [-17.098, -1.041, 12.69], [-15.01, -2.203, 11.281], [-16.282, -7.05, 11.281], [-3.307, 5.729, 11.281], [-4.58, 0.881, 11.281], [-7.887, 6.61, 11.281], [-9.159, 1.763, 11.281], [-10.431, -3.085, 11.281], [-13.738, 2.644, 11.281], [-1.442, 3.672, 11.281], [-2.714, -1.175, 11.281], [-6.021, 4.554, 11.281], [-7.293, -0.294, 11.281], [-10.601, 5.435, 11.281], [-11.873, 0.588, 11.281], [-13.145, -4.26, 11.281], [-16.452, 1.469, 11.281], [-14.374, 0.22, 9.83], [-15.646, -4.627, 9.83], [-2.671, 8.152, 9.83], [-3.943, 3.305, 9.83], [-5.216, -1.542, 9.83], [-8.523, 4.186, 9.83], [-9.795, -0.661, 9.83], [-13.102, 5.068, 9.83], [-17.088, -0.955, 9.83], [-2.078, 1.248, 9.83], [-5.385, 6.977, 9.83], [-6.657, 2.13, 9.83], [-7.929, -2.717, 9.83], [-11.237, 3.011, 9.83], [-12.509, -1.836, 9.83], [-15.816, 3.892, 9.83], [-13.738, 2.644, 8.399], [-15.01, -2.203, 8.399], [-16.282, -7.05, 8.399], [-3.307, 5.729, 8.399], [-4.58, 0.881, 8.399], [-7.887, 6.61, 8.399], [-9.159, 1.763, 8.399], [-10.431, -3.085, 8.399], [-16.452, 1.469, 8.399], [-1.442, 3.672, 8.399], [-2.714, -1.175, 8.399], [-6.021, 4.554, 8.399], [-7.293, -0.294, 8.399], [-10.601, 5.435, 8.399], [-11.873, 0.588, 8.399], [-13.145, -4.26, 8.399], [-13.102, 5.068, 7.041], [-14.374, 0.22, 7.041], [-15.646, -4.627, 7.041], [-2.671, 8.152, 7.041], [-3.943, 3.305, 7.041], [-5.216, -1.542, 7.041], [-8.523, 4.186, 7.041], [-9.795, -0.661, 7.041], [-15.816, 3.892, 7.041], [-17.088, -0.955, 7.041], [-2.078, 1.248, 7.041], [-5.385, 6.977, 7.041], [-6.657, 2.13, 7.041], [-7.929, -2.717, 7.041], [-11.237, 3.011, 7.041], [-12.509, -1.836, 7.041]]}}, {"contact_thickness": "7 planes", "contact_strains": [0.0323, -0.037], "area_A2": 186.55, "weight": 0.5, "values": {"electron_barrier_eV": 1.176, "hole_barrier_eV": 0.293, "work_function_of_slab_underside_eV": 3.301, "vacuum_level_change_on_adding_sheet_eV": 0.935, "rigid_work_of_separation_J_per_m2": 4.189, "spacing_between_outer_planes_A": 1.449}, "largest_force_eV_per_A": 0.012, "structure_from_learned_potential": {"cell_A": [[-2.035, 10.576, 0.0], [-16.283, -7.051, 0.0], [0.0, 0.0, 27.793]], "symbols": ["Sb", "Sb", "Sb", "Sb", "Sb", "Sb", "Sb", "Sb", "Sb", "Sb", "Sb", "Sb", "Sb", "Sb", "Sb", "Sb", "Sb", "Sb", "Sb", "Sb", "Sb", "Sb", "Sb", "Sb", "Sb", "Sb", "Ti", "Ti", "Ti", "Ti", "Ti", "Ti", "Ti", "Ti", "Ti", "Ti", "Ti", "Ti", "Ti", "Ti", "Ti", "Ti", "Ti", "Ti", "Ti", "Ti", "Ti", "Ti", "Ti", "Ti", "Ti", "Ti", "Ti", "Ti", "Ti", "Ti", "Ti", "Ti", "Ti", "Ti", "Ti", "Ti", "Ti", "Ti", "Ti", "Ti", "Ti", "Ti", "Ti", "Ti", "Ti", "Ti", "Ti", "Ti", "Ti", "Ti", "Ti", "Ti", "Ti", "Ti", "Ti", "Ti", "Ti", "Ti", "Ti", "Ti", "Ti", "Ti", "Ti", "Ti", "Ti", "Ti", "Ti", "Ti", "Ti", "Ti", "Ti", "Ti", "Ti", "Ti", "Ti", "Ti", "Ti", "Ti", "Ti", "Ti", "Ti", "Ti", "Ti", "Ti", "Ti", "Ti", "Ti", "Ti", "Ti", "Ti", "Ti", "Ti", "Ti", "Ti", "Ti", "Ti", "Ti", "Ti", "Ti", "Ti", "Ti", "Ti", "Ti", "Ti", "Ti", "Ti", "Ti", "Ti", "Ti", "Ti", "Ti", "Ti"], "positions_A": [[-25.168, -0.845, 18.289], [-21.462, -0.637, 20.11], [-28.076, 3.359, 17.417], [-25.135, 4.004, 18.36], [-21.839, -0.662, 17.203], [-19.71, -2.867, 19.965], [-23.393, 1.979, 17.36], [-20.869, 4.382, 17.043], [-25.916, 6.843, 18.323], [-24.392, 7.343, 20.792], [-19.053, 1.406, 17.141], [-17.673, 2.991, 19.128], [-22.441, 7.144, 17.184], [-19.334, 5.575, 19.105], [-15.722, 3.565, 17.098], [-12.141, 2.699, 19.228], [-17.456, 6.345, 17.138], [-14.584, 8.537, 17.228], [-19.246, 9.198, 17.224], [-18.052, 10.949, 19.083], [-10.55, 2.978, 16.708], [-9.675, 3.506, 20.378], [-13.005, 5.488, 17.221], [-11.341, 7.431, 18.61], [-16.04, 11.133, 17.099], [-12.419, 11.322, 20.224], [0.046, 0.318, 15.876], [-3.251, 5.999, 15.756], [-5.134, 1.184, 16.032], [-7.865, 6.735, 15.669], [-8.201, 1.71, 15.96], [-10.283, -2.668, 15.821], [-13.358, 2.992, 15.871], [-14.873, -1.865, 15.741], [-4.991, 9.036, 15.732], [-6.441, 4.139, 15.79], [-7.685, -1.806, 16.558], [-10.474, 5.669, 15.966], [-11.685, 0.46, 15.571], [-13.161, -4.482, 15.724], [-16.522, 1.11, 15.867], [-1.602, 3.33, 15.881], [-15.668, -4.531, 14.249], [-2.662, 8.281, 14.235], [-3.977, 3.425, 14.265], [-5.385, -1.401, 14.412], [-8.609, 4.201, 14.236], [-9.485, -0.538, 14.365], [-13.02, 5.233, 14.255], [-14.34, 0.361, 14.227], [-2.135, 1.151, 14.228], [-5.402, 6.907, 14.156], [-6.61, 2.168, 13.991], [-7.965, -2.843, 14.151], [-11.249, 2.986, 14.084], [-12.474, -1.867, 14.195], [-15.82, 3.762, 14.241], [-17.102, -1.058, 14.262], [-15.01, -2.203, 12.784], [-16.282, -7.05, 12.784], [-3.307, 5.729, 12.784], [-4.58, 0.881, 12.784], [-7.887, 6.61, 12.784], [-9.159, 1.763, 12.784], [-10.431, -3.085, 12.784], [-13.738, 2.644, 12.784], [-1.442, 3.672, 12.784], [-2.714, -1.175, 12.784], [-6.021, 4.554, 12.784], [-7.293, -0.294, 12.784], [-10.601, 5.435, 12.784], [-11.873, 0.588, 12.784], [-13.145, -4.26, 12.784], [-16.452, 1.469, 12.784], [-14.374, 0.22, 11.31], [-15.646, -4.627, 11.31], [-2.671, 8.152, 11.31], [-3.943, 3.305, 11.31], [-5.216, -1.542, 11.31], [-8.523, 4.186, 11.31], [-9.795, -0.661, 11.31], [-13.102, 5.068, 11.31], [-17.088, -0.955, 11.31], [-2.078, 1.248, 11.31], [-5.385, 6.977, 11.31], [-6.657, 2.13, 11.31], [-7.929, -2.717, 11.31], [-11.237, 3.011, 11.31], [-12.509, -1.836, 11.31], [-15.816, 3.892, 11.31], [-13.738, 2.644, 9.801], [-15.01, -2.203, 9.801], [-16.282, -7.05, 9.801], [-3.307, 5.729, 9.801], [-4.58, 0.881, 9.801], [-7.887, 6.61, 9.801], [-9.159, 1.763, 9.801], [-10.431, -3.085, 9.801], [-16.452, 1.469, 9.801], [-1.442, 3.672, 9.801], [-2.714, -1.175, 9.801], [-6.021, 4.554, 9.801], [-7.293, -0.294, 9.801], [-10.601, 5.435, 9.801], [-11.873, 0.588, 9.801], [-13.145, -4.26, 9.801], [-13.102, 5.068, 8.349], [-14.374, 0.22, 8.349], [-15.646, -4.627, 8.349], [-2.671, 8.152, 8.349], [-3.943, 3.305, 8.349], [-5.216, -1.542, 8.349], [-8.523, 4.186, 8.349], [-9.795, -0.661, 8.349], [-15.816, 3.892, 8.349], [-17.088, -0.955, 8.349], [-2.078, 1.248, 8.349], [-5.385, 6.977, 8.349], [-6.657, 2.13, 8.349], [-7.929, -2.717, 8.349], [-11.237, 3.011, 8.349], [-12.509, -1.836, 8.349], [-10.431, -3.085, 7.0], [-13.738, 2.644, 7.0], [-15.01, -2.203, 7.0], [-16.282, -7.05, 7.0], [-3.307, 5.729, 7.0], [-4.58, 0.881, 7.0], [-7.887, 6.61, 7.0], [-9.159, 1.763, 7.0], [-13.145, -4.26, 7.0], [-16.452, 1.469, 7.0], [-1.442, 3.672, 7.0], [-2.714, -1.175, 7.0], [-6.021, 4.554, 7.0], [-7.293, -0.294, 7.0], [-10.601, 5.435, 7.0], [-11.873, 0.588, 7.0]]}, "structure_after_dft": {"cell_A": [[-2.035, 10.576, 0.0], [-16.283, -7.051, 0.0], [0.0, 0.0, 27.793]], "symbols": ["Sb", "Sb", "Sb", "Sb", "Sb", "Sb", "Sb", "Sb", "Sb", "Sb", "Sb", "Sb", "Sb", "Sb", "Sb", "Sb", "Sb", "Sb", "Sb", "Sb", "Sb", "Sb", "Sb", "Sb", "Sb", "Sb", "Ti", "Ti", "Ti", "Ti", "Ti", "Ti", "Ti", "Ti", "Ti", "Ti", "Ti", "Ti", "Ti", "Ti", "Ti", "Ti", "Ti", "Ti", "Ti", "Ti", "Ti", "Ti", "Ti", "Ti", "Ti", "Ti", "Ti", "Ti", "Ti", "Ti", "Ti", "Ti", "Ti", "Ti", "Ti", "Ti", "Ti", "Ti", "Ti", "Ti", "Ti", "Ti", "Ti", "Ti", "Ti", "Ti", "Ti", "Ti", "Ti", "Ti", "Ti", "Ti", "Ti", "Ti", "Ti", "Ti", "Ti", "Ti", "Ti", "Ti", "Ti", "Ti", "Ti", "Ti", "Ti", "Ti", "Ti", "Ti", "Ti", "Ti", "Ti", "Ti", "Ti", "Ti", "Ti", "Ti", "Ti", "Ti", "Ti", "Ti", "Ti", "Ti", "Ti", "Ti", "Ti", "Ti", "Ti", "Ti", "Ti", "Ti", "Ti", "Ti", "Ti", "Ti", "Ti", "Ti", "Ti", "Ti", "Ti", "Ti", "Ti", "Ti", "Ti", "Ti", "Ti", "Ti", "Ti", "Ti", "Ti", "Ti", "Ti", "Ti"], "positions_A": [[-25.072, -0.852, 18.282], [-21.377, -0.62, 20.046], [-27.999, 3.262, 17.203], [-24.998, 4.101, 18.211], [-21.834, -0.694, 17.123], [-19.701, -2.882, 19.883], [-23.36, 1.943, 17.316], [-20.895, 4.385, 16.983], [-26.082, 6.829, 18.337], [-24.39, 7.419, 20.739], [-19.082, 1.349, 17.137], [-17.298, 2.213, 19.202], [-22.462, 7.113, 17.107], [-19.033, 4.97, 18.948], [-15.802, 3.56, 17.092], [-11.917, 2.554, 19.506], [-17.529, 6.386, 17.09], [-14.583, 8.477, 17.187], [-19.331, 9.142, 17.122], [-17.79, 10.322, 19.173], [-10.698, 2.932, 16.861], [-9.391, 2.51, 20.729], [-12.984, 5.394, 17.136], [-11.335, 7.227, 18.604], [-16.076, 11.258, 17.079], [-12.666, 10.688, 19.997], [-0.011, 0.345, 15.886], [-3.252, 6.035, 15.689], [-5.089, 1.166, 15.902], [-7.854, 6.72, 15.594], [-8.294, 1.766, 15.947], [-10.297, -2.748, 15.804], [-13.486, 2.993, 15.773], [-14.866, -1.816, 15.799], [-4.957, 9.027, 15.689], [-6.473, 4.101, 15.75], [-7.653, -1.96, 16.633], [-10.395, 5.612, 15.986], [-11.79, 0.337, 15.61], [-13.207, -4.583, 15.75], [-16.573, 1.085, 15.956], [-1.64, 3.29, 15.822], [-15.647, -4.549, 14.241], [-2.552, 8.322, 14.244], [-3.948, 3.447, 14.194], [-5.357, -1.46, 14.291], [-8.613, 4.211, 14.15], [-9.573, -0.566, 14.277], [-12.976, 5.195, 14.227], [-14.335, 0.367, 14.222], [-2.128, 1.181, 14.186], [-5.377, 6.901, 14.103], [-6.645, 2.156, 13.967], [-7.989, -2.841, 14.182], [-11.237, 2.898, 14.153], [-12.53, -1.904, 14.184], [-15.863, 3.731, 14.215], [-17.094, -1.05, 14.237], [-15.01, -2.203, 12.746], [-16.282, -7.05, 12.746], [-3.307, 5.729, 12.746], [-4.58, 0.881, 12.746], [-7.887, 6.61, 12.746], [-9.159, 1.763, 12.746], [-10.431, -3.085, 12.746], [-13.738, 2.644, 12.746], [-1.442, 3.672, 12.746], [-2.714, -1.175, 12.746], [-6.021, 4.554, 12.746], [-7.293, -0.294, 12.746], [-10.601, 5.435, 12.746], [-11.873, 0.588, 12.746], [-13.145, -4.26, 12.746], [-16.452, 1.469, 12.746], [-14.374, 0.22, 11.288], [-15.646, -4.627, 11.288], [-2.671, 8.152, 11.288], [-3.943, 3.305, 11.288], [-5.216, -1.542, 11.288], [-8.523, 4.186, 11.288], [-9.795, -0.661, 11.288], [-13.102, 5.068, 11.288], [-17.088, -0.955, 11.288], [-2.078, 1.248, 11.288], [-5.385, 6.977, 11.288], [-6.657, 2.13, 11.288], [-7.929, -2.717, 11.288], [-11.237, 3.011, 11.288], [-12.509, -1.836, 11.288], [-15.816, 3.892, 11.288], [-13.738, 2.644, 9.838], [-15.01, -2.203, 9.838], [-16.282, -7.05, 9.838], [-3.307, 5.729, 9.838], [-4.58, 0.881, 9.838], [-7.887, 6.61, 9.838], [-9.159, 1.763, 9.838], [-10.431, -3.085, 9.838], [-16.452, 1.469, 9.838], [-1.442, 3.672, 9.838], [-2.714, -1.175, 9.838], [-6.021, 4.554, 9.838], [-7.293, -0.294, 9.838], [-10.601, 5.435, 9.838], [-11.873, 0.588, 9.838], [-13.145, -4.26, 9.838], [-13.102, 5.068, 8.395], [-14.374, 0.22, 8.395], [-15.646, -4.627, 8.395], [-2.671, 8.152, 8.395], [-3.943, 3.305, 8.395], [-5.216, -1.542, 8.395], [-8.523, 4.186, 8.395], [-9.795, -0.661, 8.395], [-15.816, 3.892, 8.395], [-17.088, -0.955, 8.395], [-2.078, 1.248, 8.395], [-5.385, 6.977, 8.395], [-6.657, 2.13, 8.395], [-7.929, -2.717, 8.395], [-11.237, 3.011, 8.395], [-12.509, -1.836, 8.395], [-10.431, -3.085, 7.037], [-13.738, 2.644, 7.037], [-15.01, -2.203, 7.037], [-16.282, -7.05, 7.037], [-3.307, 5.729, 7.037], [-4.58, 0.881, 7.037], [-7.887, 6.61, 7.037], [-9.159, 1.763, 7.037], [-13.145, -4.26, 7.037], [-16.452, 1.469, 7.037], [-1.442, 3.672, 7.037], [-2.714, -1.175, 7.037], [-6.021, 4.554, 7.037], [-7.293, -0.294, 7.037], [-10.601, 5.435, 7.037], [-11.873, 0.588, 7.037]]}}], "notes_on_the_results": {"notes": ["in the first cell, the atoms of the sheet's lowest plane lie from 1.26 to 2.73 Å over the contact's top plane, and the barriers are means over places that differ by up to 0.65 eV", "in the second cell, the contact's top atoms have rearranged, by up to 1.43 Å over the learned potential's relaxation and DFT's, while the slab's underside was held flat, so the barriers and the step in the vacuum level include any change that this makes in the contact", "in the second cell, the atoms of the sheet's lowest plane lie from 1.01 to 2.49 Å over the contact's top plane, and the barriers are means over places that differ by up to 0.61 eV", "a bond in the sheet has changed by over 10%, so the barriers only say where the free sheet's edges would lie"]}, "run_times": ["starting structure from the learned potential PET-MAD, 2 runs (122 to 138 atoms): 177 to 203 s each on 16 vCPUs (AMD EPYC).", "r²SCAN+rVV10 relaxation in our DFT code, 3 runs (122 to 138 atoms): 449 to 2,787 s each on 60 vCPUs (AMD EPYC).", "r²SCAN+rVV10 single point in our DFT code, 2 runs (122 to 138 atoms): 184 to 206 s each on 60 vCPUs (AMD EPYC).", "r²SCAN+rVV10 single points on the whole and its two parts in our DFT code, 2 runs (122 to 138 atoms): 164 to 379 s each on 60 vCPUs (AMD EPYC)."]}